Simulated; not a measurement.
{"formula": "RhAuIn4", "space_group": "P4/mmm", "property": "relaxed structure and formation energy", "method": {"name": "r²SCAN", "program": "our DFT code", "known_error": "On alloys and other crystals with few anions or none in our tests, it missed measured formation enthalpies by 0.05 eV per atom and volumes by 1.5% on average. Its competing phases and elements may have used any of our builds. Put on one zero, their energies agreed within 0.13 meV per atom in nine of ten, but about one magnetic run in fifty ended in another state."}, "notes": ["A learned potential took the relaxation's first steps, and DFT finished it. No distortion of lower symmetry was looked for, except any that an order of spins or orbitals brings, so the crystal may be unstable against one.", "The values with spin–orbit coupling rest on a further run, with no atom moved. All the others leave it out. In our tests on six compounds, our DFT code and VASP differed by 0.01 eV per atom on average in the coupling's effect on the formation energy.", "The hull is built from a list of measured and predicted phases of these elements, in the same method. Most of those were relaxed by a learned potential and then loosely by DFT, which in a few left the potential's cell as it was.", "In our tests the cohesive energies of 22 transition metals missed by 0.4 eV per atom on average, and a compound carries its elements' errors in proportion.", "The states at the Fermi level are averaged over about 0.1 eV.", "The formation energy is relative to fcc Rh, fcc Au and tetragonal In.", "Our list of phases has no other structure of this formula, so none was compared."], "structure": {"cell": {"a": 4.512, "c": 6.561}, "sites": [["Rh", "1a", 0, 0, 0], ["Au", "1d", 0.5, 0.5, 0.5], ["In", "4i", 0, 0.5, 0.2365]], "relaxed_in": "r²SCAN", "before_relaxation": {"source": "a calculated one from the Alexandria database", "space_group": "P4/mmm", "cell": {"a": 4.544, "c": 6.675}, "sites": [["Rh", "1a", 0, 0, 0], ["Au", "1d", 0.5, 0.5, 0.5], ["In", "4i", 0, 0.5, 0.2358]]}}, "values": {"formation_energy_eV_per_atom": -0.375, "energy_above_hull_meV_per_atom": 2, "cohesive_energy_eV_per_atom": 3.45, "band_gap_eV": 0.0, "states_at_fermi_level_per_eV_per_atom": 0.42, "unenhanced_sommerfeld_coefficient_mJ_per_K2_per_mol_of_atoms": 0.99, "density_g_per_cm3": 9.44, "volume_Å3_per_atom": 22.26, "magnetic_order": "none", "formation_energy_with_spin_orbit_eV_per_atom": -0.385, "band_gap_with_spin_orbit_eV": 0.0, "states_at_fermi_level_with_spin_orbit_per_eV_per_atom": 0.42, "dimensions_of_bonding": 3, "is_polar": false, "nearest_neighbours_Å": {"Rh–In": 2.74, "Au–In": 2.84}, "neighbours": {"Rh": "8 In at 2.74 Å [cube]", "Au": "8 In at 2.84 Å [cube]", "In": "2 Rh at 2.74 Å, 2 Au at 2.84 Å and 6 In (1 at 3.10, 4 at 3.19 and 1 at 3.46 Å)"}, "lowest_mixture_of_other_formulas": [{"formula": "AuIn2", "space_group": "Fm-3m", "share_of_atoms": 0.5, "formation_energy_eV_per_atom": -0.312, "structure_is_from": "the Materials Project"}, {"formula": "RhIn3", "space_group": "P4_2/mnm", "share_of_atoms": 0.296, "formation_energy_eV_per_atom": -0.392, "structure_is_from": "the Materials Project"}, {"formula": "Rh5In6", "space_group": "P-3m1", "share_of_atoms": 0.204, "formation_energy_eV_per_atom": -0.512, "structure_is_from": "our own calculations"}], "energy_above_that_mixture_meV_per_atom": 2}, "notes_on_the_results": {"notes": ["No lower state came from starting with parallel or opposed spins."]}, "run_times": {"relaxation_and_ground_state": ["The learned potential PET-MAD, first guess at the structure, which DFT may not use (6 atoms): 16 s on 4 vCPUs (AMD EPYC).", "Our DFT code, r²SCAN single point, 10 runs: from 5 s (6 atoms, 256 k-points, light settings) to 23 s (12 atoms, 128 k-points, spin-polarised, light settings) on 4 vCPUs, summing to 2.2 min.", "Our DFT code, r²SCAN relaxation (6 atoms, 256 k-points, 4 steps): 11 s on 4 vCPUs (AMD EPYC).", "Our DFT code, r²SCAN relaxation (6 atoms, 640 k-points, 5 steps): 7 s on 16 vCPUs (AMD EPYC).", "Our DFT code, r²SCAN single point with band energies (6 atoms, 360 k-points, bands at 160 k-points): 12 s on 4 vCPUs (AMD EPYC).", "Our DFT code, r²SCAN single point with density of states (6 atoms, 245 k-points, 1,960-point k-mesh for the density of states): 12 s on 4 vCPUs (AMD EPYC).", "Our DFT code, r²SCAN+SOC single point with density of states (6 atoms, 245 k-points, 1,960-point k-mesh for the density of states): 22 s on 16 vCPUs (AMD EPYC).", "Together these used 20 vCPU-minutes."]}}